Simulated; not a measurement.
{"formula": "Na2TbYSe4", "space_group": "P2/m", "property": "orbital make-up of the electronic states", "method": {"name": "r²SCAN+rVV10, with Löwdin's projections of the states", "program": "our DFT code", "known_error": "In our tests on 61 crystals, our DFT code and VASP agreed within 0.05 eV on a centre and 1 point on a share nine times in ten, but another choice of orbitals often changes a share by 10 to 60% of itself, and typically moves a centre by 0.1 eV, or by 0.3 for an early metal's d and 0.7 for a metal's p."}, "notes": ["Our DFT code projects the states on free atoms' orbitals, made orthogonal by Löwdin's method, and our own script averages over energy, so counts and shares are approximate.", "A shell's centre is the mean energy of the middle 80% of its filled states, over all its element's atoms, and its marks are the means around their 10% and 90% points. Its count includes its share of the bonds, so a formally empty shell has one too.", "Energies are from the valence-band top, and states are counted down to −17 eV. A shell may have gaps between its marks, so its centre is a mean and needn't be a level. Weight in a distant band can pull a mark far out, and the centre too.", "The shares of the highest filled and the lowest empty state are means over any states that are degenerate with them. Those within 0.3 eV can differ, since a flatter band nearby can outweigh that state.", "The rest of the states lies in shells that aren't named, such as most elements' outer s, or in no orbital, as between the atoms. Most metals' empty p shells aren't projected on, so their neighbours' counts and shares take in part of that weight.", "The d shells of Tb and Y are wide enough to take in part of the neighbours' states, so their weight in the filled states can be too high.", "These states are calculated without spin–orbit coupling, which would split Se 4p.", "The remaining notes are on the crystal's structure and ground state.", "Tb is calculated as trivalent, with its 4f electrons held in the core, so their moment and levels are left out. Its PAW file is pslibrary's, regenerated with an added f projector that was set by agreement with VASP.", "The gap in r²SCAN+rVV10 is usually too narrow, but the 4f levels that are left out, above all Pr's and Tb's, can really lie inside a wide gap, and make the real one narrower still."], "values": {"filled_shells": {"Tb 5d": {"electrons_per_atom": 1.8, "centre_eV": null, "lower_mark_eV": null, "upper_mark_eV": -1.2}, "Y 4d": {"electrons_per_atom": 1.8, "centre_eV": null, "lower_mark_eV": null, "upper_mark_eV": -1.2}, "Se 4p": {"electrons_per_atom": 4.9, "centre_eV": -1.67, "lower_mark_eV": -2.9, "upper_mark_eV": -0.6}}, "shares_within_0.3_eV_of_the_valence_band_top_percent": {"Se 4p": 96, "Tb 5d": 1, "Y 4d": 1, "the rest": 2}, "shares_within_0.3_eV_of_the_conduction_band_bottom_percent": {"Y 4d": 41, "Tb 5d": 40, "Se 4p": 9, "the rest": 10}, "shares_of_the_highest_filled_state_percent": {"Se 4p": 99, "the rest": 1}, "shares_of_the_lowest_empty_state_percent": {"Y 4d": 42, "Tb 5d": 41, "Se 4p": 7, "the rest": 10}}, "structure": {"cell": {"a": 7.131, "b": 4.117, "c": 7.266, "beta": 109.08}, "sites": [["Na", "1a", 0, 0, 0], ["Na", "1e", 0.5, 0.5, 0], ["Tb", "1f", 0, 0.5, 0.5], ["Y", "1g", 0.5, 0, 0.5], ["Se", "2m", 0.245, 0, 0.7337], ["Se", "2n", 0.2561, 0.5, 0.2666]], "relaxed_in": "r²SCAN+rVV10", "starting_structure": "a calculated one from the Alexandria database"}, "ground_state": {"method": "r²SCAN+rVV10", "program": "our DFT code", "energy_above_hull_meV_per_atom": 0, "magnetic_order_without_4f_moments": "none"}, "notes_on_the_results": {"notes": ["Part of Tb 5d lies far down, among the s bands, which pull its lower mark down to −10.7 eV, and can pull its centre too, which comes out at −2.78 eV, so neither is given as a value.", "Part of Y 4d lies far down, among the s bands, which pull its lower mark down to −10.5 eV, and can pull its centre too, which comes out at −2.71 eV, so neither is given as a value."]}, "run_times": {"this_property": ["Our DFT code, r²SCAN+rVV10 single point with density of states (8 atoms, 96 k-points, 1,008-point k-mesh for the density of states): 38 s on 16 vCPUs (Intel Xeon)."]}}